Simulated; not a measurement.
{"formula": "Sb2Te3", "space_group": "R-3m", "property": "the elastic constants, and the bulk, shear and Young's moduli", "method": {"name": "small strains, starting from the crystal as relaxed in RPBE", "program": "our DFT code", "run_in": "RPBE", "as_run": ["Our DFT code strained the relaxed crystal, in RPBE."], "by_quantity": ["elastic constant C₁₁, elastic constant C₁₂, elastic constant C₁₃, elastic constant C₃₃, elastic constant C₄₄, elastic constant C₆₆: RPBE; from a calculation that gave no moduli"], "in_general": "The cell is strained slightly along each independent direction, its atoms are relaxed, and the elastic constants are read from the stresses, in the ground state's own method and magnetic order. The moduli are Hill's means for a dense polycrystal at 0 K. They say how a perfect crystal gives at first, and nothing of when it yields or breaks. Our DFT code, VASP or ABINIT gives the forces and stresses, and our own scripts fit the constants to them. Outside our DFT code they also relax the atoms, and they correct VASP's stress for its cutoff."}, "notes": ["Our DFT code strained the relaxed crystal, in RPBE."], "caution": "Some of these results are doubtful; see the notes after them.", "values": {"bulk_modulus_in_GPa": null, "shear_modulus_in_GPa": null, "Young's_modulus_in_GPa": null}, "structure": {"cell": {"a": 4.369, "c": 39.005}, "sites": [["Sb", "6c", 0, 0, 0.385], ["Te", "3a", 0, 0, 0], ["Te", "6c", 0, 0, 0.2381]], "relaxed_in": "RPBE", "starting_structure": "a measured one from the Crystallography Open Database"}, "notes_on_the_results": {"notes": ["Elastic constants in GPa (atoms relaxed under strains of about 1%, x along a and y in the plane of a and b): C₁₁ = 43.8, C₁₂ = 9.6, C₁₃ = 0.4, C₃₃ = 1.4, C₄₄ = 0.0, C₁₄ = −0.1.", "Hill's mean would give a bulk modulus of 6.8 GPa and a shear modulus of 4.4 GPa. Those may be far off, and don't count as results, since the strain ε₄ costs too little to tell whether the crystal is mechanically stable."], "on_the_method": {"caveats": ["Its layers, chains or molecules are all but unbound in this functional, so its volume probably depends on where the relaxation stopped."]}}, "run_times": {"this_calculation": ["Our DFT code, RPBE relaxation in a fixed cell for the elastic constants, 4 runs (5 atoms, 338 k-points): from 12 s to 40 s (both of those: 3 steps) on 16 vCPUs (Intel Xeon), summing to 88 s.", "Our DFT code, RPBE relaxation in a fixed cell for the elastic constants (5 atoms, 338 k-points, 1 step): 7 s on 4 vCPUs (Intel Xeon).", "Our DFT code, RPBE single point for the elastic constants (5 atoms, 338 k-points): 11 s on 4 vCPUs (Intel Xeon).", "Together these used 25 vCPU-minutes."]}}